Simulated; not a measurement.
{"formula": "BaSc2F8", "space_group": "C2/m", "property": "lattice thermal conductivity", "of": {"temperature_K": 300}, "method": {"name": "the phonons' Boltzmann equation with three-phonon, four-phonon and isotope scattering, and wave-like tunnelling between branches, on forces from r²SCAN", "program": "The DFT code, phono3py 4.13 and FourPhonon 1.3, with our own scripts for the force constants", "known_error": "In our test of r²SCAN near 300 K on 7 crystals with such strongly damped phonons, it was typically a factor of 1.4 from the measured value, and mostly too low."}, "notes": ["The crystal is taken as perfectly ordered, and any mixing of its elements on one kind of site, as in a solid solution, would usually lower the conductivity, and greatly if their masses differ widely.", "The conductivity is a mean over directions, for the perfect lattice as it is at 0 K, whether or not that survives to this temperature.", "The force constants were fitted to the forces in 128 randomly displaced supercells, with Born charges found by perturbation theory with r²SCAN.", "The strongest bonds set the cubic forces' share, which says little of a loosely held atom.", "The carriers' medians are weighted by the heat that each mode carries, and that of the free path needn't be the product of the other two. These medians follow whichever modes still carry the heat, so more scattering can raise them.", "Branches are counted from the lowest at each wavevector.", "The phonons' mesh has 770 wavevectors, and a listed mode's share of the heat is that of all its equivalent wavevectors together. The modes nearest Γ also stand for the longer waves that the mesh misses, so their shares, and those of the lowest frequencies, depend on the mesh.", "Tunnelling between branches is in the conductivity, and is left out of the shares of the heat and of the medians.", "An element's sites are numbered in the order in which the structure lists them.", "Wavevectors q are in the reciprocal axes of the conventional cell. After ≡ comes the shortest equivalent one.", "The remaining notes are on the crystal's structure and ground state.", "The gap of a halide in r²SCAN is typically 25 to 35% too narrow, by our tests."], "caution": "Some of these results are doubtful; see the notes after them.", "structure": {"cell": {"a": 6.61, "b": 10.093, "c": 4.097, "beta": 98.14}, "sites": [["Ba", "2a", 0, 0, 0], ["Sc", "4h", 0, 0.3265, 0.5], ["F", "4g", 0, 0.2697, 0], ["F", "4i", 0.4043, 0, 0.2348], ["F", "8j", 0.1893, 0.1429, 0.5566]], "relaxed_in": "r²SCAN", "starting_structure": "a calculated one from the Alexandria database"}, "values": {"conductivity_W_per_m_K": 3.2, "conductivity_by_axis_W_per_m_K": {"a": 3.3, "b": 2.7, "c": 3.6}, "principal_conductivities_W_per_m_K": [2.7, 3.0, 3.8], "isotopically_pure_conductivity_W_per_m_K": 3.2, "conductivity_in_100_nm_grains_W_per_m_K": 2.7, "conductivity_by_axis_within_one_100_nm_grain_W_per_m_K": {"a": 2.9, "b": 2.3, "c": 3.1}, "frequency_below_which_heat_is_carried_in_100_nm_grains_cm-1": {"50%": 88, "90%": 286}, "percent_of_heat_by_the_lowest_three_branches_in_100_nm_grains": 59, "lattice_thermal_diffusivity_mm2_per_s": 1.1, "isochoric_heat_capacity_MJ_per_m3_K": 2.87, "heat_carriers": {"median_free_path_nm": 8.4, "median_speed_km_per_s": 2.8, "median_lifetime_ps": 3.0, "percent_of_heat_capacity_that_carries_half_the_heat": 1.5}, "frequency_below_which_heat_is_carried_cm-1": {"50%": 75, "90%": 268}, "percent_of_heat_by_frequency_cm-1": {"0 to 50": 29, "50 to 100": 34, "100 to 150": 12, "150 to 200": 8, "200 to 250": 5, "250 to 300": 5, "300 to 350": 3, "over 350": 4}, "percent_of_heat_by_branch": {"1": 17, "2": 26, "3": 22, "4": 3, "5": 3, "6": 3, "7 to 33": 25}, "modes_that_carry_the_most_heat": [{"branch": 3, "at": "q = (0, 0, 1/11)", "equivalent_wavevectors": 2, "frequency_cm-1": 45, "speed_km_per_s": 5.8, "lifetime_ps": 12, "percent_of_heat": 2.4}, {"branch": 3, "at": "q = (0, 1/5, 0)", "equivalent_wavevectors": 2, "frequency_cm-1": 42, "speed_km_per_s": 6.3, "lifetime_ps": 11, "percent_of_heat": 2.3}, {"branch": 3, "at": "q = (1/7, 0, 0)", "equivalent_wavevectors": 2, "frequency_cm-1": 48, "speed_km_per_s": 6.2, "lifetime_ps": 9.7, "percent_of_heat": 2.2}, {"branch": 2, "at": "q = (0, 0, 1/11)", "equivalent_wavevectors": 2, "frequency_cm-1": 26, "speed_km_per_s": 3.5, "lifetime_ps": 29, "percent_of_heat": 2.1}, {"branch": 2, "at": "q = (1/7, 0, 0)", "equivalent_wavevectors": 2, "frequency_cm-1": 25, "speed_km_per_s": 3.5, "lifetime_ps": 29, "percent_of_heat": 2.1}, {"branch": 3, "at": "q = (0, 1/5, 1/11)", "equivalent_wavevectors": 4, "frequency_cm-1": 61, "speed_km_per_s": 5.7, "lifetime_ps": 6.3, "percent_of_heat": 2.0}, {"branch": 1, "at": "q = (1/7, 1/5, 0)", "equivalent_wavevectors": 4, "frequency_cm-1": 32, "speed_km_per_s": 3.2, "lifetime_ps": 15, "percent_of_heat": 1.5}, {"branch": 2, "at": "q = (1/7, 1/5, 0)", "equivalent_wavevectors": 4, "frequency_cm-1": 39, "speed_km_per_s": 4.0, "lifetime_ps": 9.5, "percent_of_heat": 1.5}], "heat_capacity_weighted_anharmonic_linewidth_percent_of_frequency": 4.1, "cubic_forces_at_classical_thermal_displacements_percent_of_harmonic": 17, "four_phonon_percent_of_heat_carrying_phonons_scattering": 6, "tunnelling_percent_of_conductivity": 20}, "ground_state": {"method": "r²SCAN", "program": "dft", "energy_above_hull_meV_per_atom": 16, "magnetic_order": "none"}, "notes_on_the_results": {"notes": ["The direction of the lowest principal value lies along b.", "The conductivity would be 6% higher without four-phonon scattering, and unchanged in the relaxation-time approximation.", "Our own correction for the longest sound waves, which phono3py's mesh samples poorly, gives 10% of the conductivity.", "The grains' walls are taken to scatter every phonon. The conductivity in grains includes 0.63 W/(m K) of tunnelling, which was calculated again with the walls' scattering added to the modes' widths. The values by axis within one grain include tunnelling.", "Tunnelling isn't calculated again for the mean values without four-phonon scattering and with one isotope of each element, but is held at 0.63 W/(m K).", "By the fitted force constants, the lowest optical mode at Γ is 111 cm⁻¹, with 98% of its kinetic energy on F (46% on F1 and 39% on F3); and the lowest mode of the waves that double the cell, at the zone-boundary point q = (1, 0, 0) ≡ (0, 1, 0), is 62 cm⁻¹, moving the atoms mostly along a, with 72% of its kinetic energy on Ba and 20% on F (11% on F2). A mode can be low because its atoms are heavy, so these shares needn't show which atom is held most loosely.", "At 300 K its phonons are strongly damped. Heat then also shifts their frequencies, which is left out, and can change the value by a third or more.", "A separate calculation of its harmonic spectrum, by frozen waves, found no imaginary mode at its own wavevectors."]}, "run_times": {"this_property": ["Drawing of randomly displaced supercells: 2 s on 4 vCPUs (AMD EPYC).", "r²SCAN single point, 106 runs: from 7 s (33 atoms, 4 k-points) to 29 s (55 atoms, 6 k-points) on 4 vCPUs (AMD EPYC), summing to 25 min.", "r²SCAN single point, 26 runs (55 atoms): from 6 s to 10 s (both of those: 2×2×2 k-mesh) on 16 vCPUs (AMD EPYC), summing to 3.5 min.", "r²SCAN DFPT permittivity and Born charges with their ground state (11 atoms, 80 k-points, further k-points of its own for the field's response): 10 s on 16 vCPUs (AMD EPYC).", "phono3py and FourPhonon, phonon Boltzmann transport with three-phonon scattering and randomly sampled four-phonon processes, after a fit of force constants to given forces (11 atoms, 770 three-phonon q-points): 5.8 min on 16 vCPUs (AMD EPYC).", "Together these used 4.2 vCPU-hours."]}}